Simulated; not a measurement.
{"formula": "PrOCl", "space_group": "P4/nmm", "property": "electric field gradients and quadrupole couplings", "method": {"name": "r²SCAN", "program": "our DFT code", "known_error": "In our tests on 74 crystals, 83 quadrupole couplings of various elements lay typically 10% from the measured ones, and within 25% four times in five, though small ones can be far off."}, "notes": ["The gradients are for atoms at rest. Vzz is the tensor's principal value of largest size. A coupling is the size of eQVzz/h, for the isotope's tabulated quadrupole moment Q (Stone, IAEA, INDC(NDS)-0833, 2021).", "Any hyperfine field from the 4f moments of Pr is left out.", "The remaining notes are on the crystal's structure and ground state.", "Pr is calculated as trivalent, with its 4f electrons held in the core, so their moment and levels are left out. Its PAW file is pslibrary's, regenerated with an added f projector that was set by agreement with VASP.", "Pr's filled 4f level can really lie above the anions' bands, and narrow the gap greatly.", "The gap in r²SCAN is usually too narrow, unless a real 4f level lies inside it."], "structure": {"origin_choice": 2, "cell": {"a": 4.092, "c": 6.847}, "sites": [["Pr", "2c", 0.25, 0.25, 0.175], ["O", "2a", 0.75, 0.25, 0], ["Cl", "2c", 0.25, 0.25, 0.6284]], "relaxed_in": "r²SCAN", "starting_structure": "a measured one from the Crystallography Open Database"}, "values": {"sites": {"Pr": {"Vzz_1e21_V_per_m2": null}, "O": {"Vzz_1e21_V_per_m2": 0.115, "asymmetry": 0.0, "isotope": "17O", "quadrupole_coupling_size_MHz": 0.071, "highest_NQR_line_MHz": 0.021}, "Cl": {"Vzz_1e21_V_per_m2": -0.35, "asymmetry": 0.0, "Vzz_axis": "along c (towards a neighbouring Pr)", "isotope": "35Cl", "quadrupole_coupling_size_MHz": 0.695, "highest_NQR_line_MHz": 0.348}}}, "ground_state": {"method": "r²SCAN", "program": "our DFT code", "energy_above_hull_meV_per_atom": 0, "magnetic_order_without_4f_moments": "none"}, "notes_on_the_results": {"notes": ["In 10²¹ V/m², Vzz comes out as +5.86 (asymmetry 0.00) at Pr. That isn't given as a value, since the 4f electrons are frozen as a round shell, which leaves out their own gradient.", "By Löwdin's projections, Cl's p orbital along the axis of Vzz holds 1.83 electrons, and the two across it 1.84 each on average. These counts move charge from anions to cations, so they compare only between sites with like neighbours, and to about 0.03 electron. In our tests an imbalance of under 0.2 electron followed the gradient poorly."]}, "run_times": {"this_property": ["Our DFT code, r²SCAN single point with electric field gradients (6 atoms, 384 k-points): 5 s on 4 vCPUs (AMD EPYC).", "Our DFT code, r²SCAN single point (6 atoms, 384 k-points): 6 s on 4 vCPUs (AMD EPYC).", "Together these used 44 vCPU-seconds."]}}